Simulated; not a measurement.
{"material": "amorphous Sb₁₇Si₁₁Te₅₀.₄S₂₁.₆", "family": "chalcogenide glasses", "design": {"Ge": 0, "As": 0, "Sb": 17, "Si": 11, "Ga": 0, "chalcogens": {"Te": 70, "S": 30}}, "nominal_atomic_percent": {"Sb": 17, "Si": 11, "Te": 50.4, "S": 21.6}, "method": "One small cell of this glass, which a learned potential quenched from the melt. r²SCAN-D3 in the DFT code relaxed the atoms without spin, in a cell whose volume the potential had set, and HSE06 was run on the result. A gap lies between a cell's highest filled and lowest empty levels at Γ. The gap without tail states leaves about four orbitals per hundred atoms out of each band. The formation energy is from the elements' crystals, with no correction. The quench is many orders of magnitude faster than any real melt's, and the glass has no hydrogen or pores, so a deposited film may be denser or lighter. This composition may crystallise or unmix when it is really melted. In tests r²SCAN-D3 lowered the potential's resting cells by 20 to 75 meV/atom, so the potential's structures are approximate. No glass with Sb and without Ge was compared with measurements. In such selenides this potential has given Sb four Se at 2.72 Å, where measured Ge–Ga–Sb–Se glasses have three at 2.58 Å, so this network may be its artefact.", "check_against_measurements": "None of these values has been checked against measurements.", "atoms_in_the_cell": {"S": 18, "Sb": 14, "Si": 9, "Te": 42}, "shows_crystalline_order": false, "formation_energy_ev_per_atom": -0.147, "r2scan_gap_ev": 0.824, "r2scan_gap_without_tail_states_ev": 1.196, "hse06_gap_ev": 1.173, "hse06_gap_without_tail_states_ev": 1.566, "relaxation": {"converged": true, "steps": 22, "energy_change_ev": -2.242, "largest_force_left_ev_per_angstrom": 0.052}, "structure_from_the_learned_potential": {"cubic_cell_side_angstrom": 14.063, "positions_angstrom": {"S": [[13.919, 4.254, 6.915], [3.257, 8.602, 11.895], [12.285, 3.987, 3.724], [7.486, 6.707, 1.53], [12.209, 6.84, 5.216], [4.998, 13.23, 10.155], [4.666, 2.522, 11.239], [10.594, 4.187, 6.949], [4.075, 7.757, 1.145], [7.61, 12.621, 12.612], [9.353, 8.141, 4.239], [5.828, 5.941, 12.738], [11.344, 6.832, 1.716], [4.755, 10.101, 7.81], [12.359, 9.688, 3.539], [4.401, 12.974, 5.84], [7.627, 1.048, 10.03], [6.292, 9.351, 13.422]], "Sb": [[9.995, 6.68, 9.206], [13.415, 11.729, 7.543], [4.721, 3.482, 1.138], [2.997, 3.711, 9.855], [0.868, 8.229, 8.929], [6.65, 9.283, 9.383], [13.012, 11.478, 1.892], [7.367, 8.811, 2.966], [3.665, 12.642, 3.443], [12.36, 3.195, 8.523], [3.057, 5.551, 6.168], [5.695, 13.768, 13.763], [7.107, 4.568, 4.476], [7.804, 1.029, 3.119]], "Si": [[5.232, 11.021, 5.979], [7.112, 13.094, 10.606], [4.04, 6.603, 11.683], [5.994, 7.39, 0.232], [10.722, 8.667, 2.678], [5.499, 1.229, 9.785], [12.618, 6.066, 3.264], [4.169, 9.302, 13.701], [12.233, 4.773, 5.735]], "Te": [[9.351, 8.164, 11.51], [12.2, 12.963, 9.773], [10.586, 0.916, 0.201], [2.894, 1.335, 0.811], [0.875, 1.555, 9.981], [0.42, 2.637, 0.56], [13.8, 0.834, 4.192], [7.15, 2.172, 0.249], [2.098, 4.515, 3.602], [8.339, 4.608, 10.259], [6.573, 12.699, 2.21], [5.344, 6.709, 4.959], [13.265, 0.308, 13.753], [5.143, 2.582, 3.823], [0.085, 11.768, 11.356], [8.102, 7.909, 7.443], [1.886, 10.932, 9.368], [7.701, 11.2, 5.474], [3.998, 9.908, 4.075], [8.491, 11.483, 9.265], [1.956, 0.155, 7.871], [11.354, 11.181, 13.209], [11.943, 8.615, 12.335], [7.636, 14.044, 6.07], [2.008, 1.747, 5.501], [10.242, 0.245, 7.042], [4.882, 2.225, 7.476], [0.711, 12.292, 4.201], [4.612, 6.282, 9.271], [12.395, 9.178, 8.202], [11.151, 12.122, 5.701], [11.909, 4.32, 12.59], [2.171, 5.034, 12.275], [7.327, 3.538, 7.129], [12.906, 5.458, 10.295], [0.859, 6.692, 2.41], [3.016, 11.487, 0.166], [10.531, 13.902, 2.749], [9.356, 10.163, 1.206], [0.833, 9.77, 0.647], [10.102, 2.707, 11.257], [1.723, 8.016, 6.26]]}}, "structure_relaxed_by_dft": {"cubic_cell_side_angstrom": 14.063, "positions_angstrom": {"S": [[13.903, 4.13, 6.665], [3.683, 8.673, 11.817], [11.953, 3.979, 3.652], [7.207, 6.605, 1.985], [12.483, 6.87, 5.004], [4.998, 13.275, 10.11], [4.481, 2.493, 11.295], [10.619, 4.504, 6.975], [3.745, 7.522, 1.118], [7.39, 12.63, 12.693], [9.534, 7.983, 4.389], [6.104, 6.159, 12.997], [11.215, 6.85, 1.575], [4.903, 9.657, 7.778], [12.352, 9.776, 3.171], [4.323, 12.794, 6.326], [7.585, 1.14, 10.196], [6.116, 9.458, 0.08]], "Sb": [[9.683, 6.522, 9.744], [13.366, 11.549, 7.29], [4.583, 3.523, 1.181], [2.75, 3.83, 10.042], [1.195, 8.234, 8.681], [6.791, 9.396, 9.504], [12.849, 11.5, 1.368], [7.418, 8.83, 3.423], [3.531, 12.947, 3.971], [12.312, 3.24, 8.459], [2.985, 5.459, 6.018], [5.587, 13.91, 13.861], [7.192, 4.493, 4.598], [8.068, 0.981, 3.023]], "Si": [[5.21, 10.873, 6.061], [7.075, 13.157, 10.682], [4.399, 6.636, 11.795], [5.846, 7.392, 0.647], [10.623, 8.623, 2.667], [5.468, 1.296, 9.858], [12.484, 5.976, 3.064], [4.023, 9.207, 13.869], [12.211, 4.846, 5.615]], "Te": [[9.208, 7.847, 12.195], [12.204, 13.095, 9.325], [10.623, 1.068, 0.175], [2.731, 1.404, 1.172], [0.799, 1.736, 10.229], [0.516, 2.651, 13.775], [13.826, 0.607, 4.468], [6.982, 2.27, 0.066], [2.106, 4.563, 3.421], [7.606, 4.712, 10.282], [6.511, 12.842, 2.299], [5.578, 6.517, 5.623], [13.088, 0.347, 13.272], [5.213, 2.616, 3.828], [14.055, 11.603, 10.944], [8.614, 8.213, 7.766], [2.071, 10.916, 9.252], [7.695, 11.077, 5.588], [4.06, 10.135, 3.914], [8.5, 11.622, 9.362], [2.121, 0.432, 8.2], [11.029, 11.479, 13.147], [11.658, 9.142, 11.867], [7.669, 0.006, 5.839], [2.067, 1.538, 5.604], [10.316, 0.18, 6.779], [4.982, 2.274, 7.576], [0.806, 12.103, 4.132], [5.226, 6.143, 9.465], [12.617, 8.952, 8.103], [11.127, 11.901, 5.542], [12.252, 4.534, 12.324], [2.398, 5.235, 12.471], [7.668, 2.963, 6.987], [13.401, 5.395, 9.913], [0.647, 6.386, 2.0], [2.773, 11.266, 0.382], [10.739, 13.809, 2.679], [9.015, 10.067, 1.452], [0.459, 9.779, 13.809], [10.285, 3.046, 11.133], [1.888, 8.0, 5.968]]}}, "run_times": ["a learned potential's quench at 0.5 K/ps in LAMMPS, 4 melts to a run, 4 runs (399 to 401 atoms): 4,124 to 4,198 s each on 4 vCPUs (Intel Xeon).", "a learned potential's quench of 6 small cells in LAMMPS (80 atoms): 202 s on 4 vCPUs (AMD EPYC).", "r²SCAN-D3 relaxation, 6 runs (80 to 83 atoms): 235 to 531 s each on 16 vCPUs (AMD EPYC, Intel Xeon).", "r²SCAN-D3 single point, 6 runs (80 to 83 atoms): 10 to 37 s each on 16 vCPUs (AMD EPYC, Intel Xeon).", "HSE06 single point, 6 runs (80 to 83 atoms): 29 to 74 s each on 16 vCPUs (AMD EPYC, Intel Xeon)."]}